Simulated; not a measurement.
{"formula": "Ca6ZrO8", "space_group": "Fm-3m", "property": "Seebeck coefficient against doping and temperature", "of": {"carriers": "electrons"}, "method": {"name": "Boltzmann equation at a constant relaxation time, on r²SCAN's bands with spin–orbit coupling", "program": "The DFT code and BoltzTraP2 26.3.1"}, "notes": ["BoltzTraP2 interpolated the bands from 43 k-points that symmetry leaves distinct, and misses further points near the edges by about 1 meV.", "Each mass is that of one parabolic band with as many electrons and the same conductivity or Seebeck coefficient.", "While one sign of carrier conducts, the coefficient depends on how the relaxation time changes with energy, and not on its length. The second set of values has scattering in proportion to the density of states, which in doped crystals missed measurements by more, nearly always falling short, and sometimes had the wrong sign.", "Doping only moves the Fermi level in the static crystal's bands, which is crude at 10²¹ per cm³. Phonon drag and polarons are left out, and whether the crystal can be so doped or so heated isn't calculated.", "The remaining notes are on the crystal's structure and ground state.", "The gap in r²SCAN is typically 20 to 30% too narrow, by our tests."], "caution": "Some of these results are doubtful; see the notes after them.", "values": {"net_doping_per_cm3": [1e+18, 1e+19, 1e+20, 1e+21], "seebeck_coefficient_microvolt_per_K": {"300 K": [-562, -366, -180, -52], "600 K": [-654, -456, -262, -98], "900 K": [-708, -510, -314, -136]}, "seebeck_coefficient_with_scattering_by_density_of_states_microvolt_per_K": {"300 K": [-502, -308, -137, -32], "600 K": [-602, -404, -214, -65], "900 K": [-656, -458, -263, -94]}, "conductivity_over_relaxation_time_1e18_per_ohm_m_s": {"300 K": [0.034, 0.34, 3.4, 33], "600 K": [0.034, 0.34, 3.4, 32], "900 K": [0.033, 0.33, 3.3, 31]}, "fermi_level_above_the_conduction_band_bottom_eV": {"300 K": [-0.1, -0.04, 0.04, 0.21], "600 K": [-0.26, -0.14, -0.01, 0.2], "900 K": [-0.44, -0.26, -0.07, 0.18]}, "conductivity_mass_in_electron_masses": {"300 K": [0.82, 0.82, 0.82, 0.86], "600 K": [0.84, 0.84, 0.84, 0.88], "900 K": [0.86, 0.86, 0.86, 0.9]}, "seebeck_mass_in_electron_masses": {"300 K": [1.7, 1.7, 1.7, 1.8], "600 K": [1.7, 1.7, 1.7, 1.8], "900 K": [1.8, 1.8, 1.8, 1.8]}, "highest_power_factor_over_relaxation_time_1e10_W_per_m_K2_s": {"300 K": 12, "600 K": 33, "900 K": 58}, "doping_at_that_power_factor_per_cm3": {"300 K": 2e+20, "600 K": 6e+20, "900 K": 1e+21}, "seebeck_coefficient_at_that_power_factor_microvolt_per_K": {"300 K": -132, "600 K": -133, "900 K": -136}, "gap_of_these_bands_eV": 4.6}, "structure": {"cell": {"a": 9.542}, "sites": [["Ca", "24d", 0, 0.25, 0.25], ["Zr", "4a", 0, 0, 0], ["O", "8c", 0.25, 0.25, 0.25], ["O", "24e", 0.2214, 0, 0]], "relaxed_in": "r²SCAN", "starting_structure": "a calculated one, made by putting other elements into a structure from the Materials Project or the Crystallography Open Database and relaxing it with the learned potential PET-OMat"}, "ground_state": {"method": "r²SCAN", "program": "dft", "energy_above_hull_meV_per_atom": 16, "magnetic_order": "none"}, "notes_on_the_results": {"notes": ["The bands have a gap of 4.60 eV, against a gap of 4.63 eV without spin–orbit coupling.", "Within 0.3 eV of their bottom, the conduction bands have minima at Γ (one valley, shared by 2 bands) and at Γ (one valley, 0.02 eV higher).", "The highest power factor is sought among the dopings of 10¹⁷ to 10²¹ per cm³ that give the coefficient the carriers' own sign, and leave the Fermi level within 0.5 eV of the gap. At 900 K it is still rising at one of those limits."], "on_the_method": {"known_error": "In our only tests with gaps over 1 eV in r²SCAN, on three oxides and TiCoSb, whose gaps reach 2.2 eV, it fell short of all 14 measured coefficients, typically by a third."}}, "run_times": {"this_property": ["r²SCAN+SOC single point with band energies, 3 runs (15 atoms, 4×4×4 k-mesh): from 10 s (bands at 7 k-points) to 31 s (bands at 48 k-points) on 16 vCPUs (AMD EPYC), summing to 55 s.", "BoltzTraP2, band interpolation and Boltzmann transport (15 atoms, 18 bands, 43 irreducible k-points): 10 s on 4 vCPUs (AMD EPYC).", "BoltzTraP2, band interpolation and search for valleys (15 atoms, 18 bands, 43 irreducible k-points): 4 s on 4 vCPUs (AMD EPYC).", "Together these used 16 vCPU-minutes."]}}